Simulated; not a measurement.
{"formula": "YFe2CmO6", "space_group": "Pmc2_1", "property": "band gap", "method": {"name": "HSE06, without phonons or spin–orbit coupling, but for the values that name the coupling", "program": "dft", "known_error": "We have no test on such magnets, and in our tests on four magnetic dioxides of actinides HSE06 missed the measured gap by 0.3 eV on average."}, "notes": ["Excitations within a partly filled d shell can absorb light far below this gap.", "That is with the moments along c, and is only an estimate, since a magnet's band edges may be other states in the two methods.", "Coordinates of k are in the reciprocal axes of the conventional cell.", "The remaining notes are on the crystal's structure and ground state.", "Nearly all the compounds of Cm from which the hull is built are copies of like elements' compounds, so a missing competing phase is likelier than usual.", "r²SCAN+U can choose the wrong magnetic order, or give one to a crystal that really has none."], "values": {"band_gap_eV": 3.65, "gap_type": "direct", "valence_top_at": "zone-boundary point k = (0.5, 0.5, 0)", "conduction_bottom_at": "zone-boundary point k = (0.5, 0.5, 0)", "least_direct_gap_eV": 3.65, "band_gap_with_spin_orbit_eV": 3.18, "sizes_of_the_largest_moments_within_atomic_spheres_μB": {"Cm": 6.39, "Fe": 3.98}}, "structure": {"cell": {"a": 7.704, "b": 5.347, "c": 5.618}, "sites": [["Y", "2a", 0, 0.233, 0], ["Fe", "4c", 0.2456, 0.2511, 0.4342], ["Cm", "2b", 0.5, 0.2665, 0.8726], ["O", "2a", 0, 0.3624, 0.3919], ["O", "2b", 0.5, 0.1553, 0.4603], ["O", "4c", 0.1898, 0.0524, 0.7338], ["O", "4c", 0.2976, 0.4457, 0.131]], "relaxed_in": "r²SCAN+U (U = 2.5 eV on Fe)", "starting_structure": "a guess, made by putting other elements into another crystal's structure, with its cell estimated from like compounds, by learned potentials and a fit to DFT's volumes"}, "ground_state": {"method": "r²SCAN+U", "program": "dft", "energy_above_hull_meV_per_atom": 3, "band_gap_eV": 2.54, "band_gap_with_spin_orbit_eV": 2.07, "magnetic_order": "antiferromagnetic"}, "notes_on_the_results": {"notes": ["The gap with spin–orbit coupling is HSE06's, less the 0.47 eV that the coupling takes from the gap in r²SCAN+U on this structure."]}, "run_times": {"this_property": ["HSE06 single point with band energies (20 atoms, 32 k-points, bands at 1 k-point, spin-polarised): 3.0 min on 16 vCPUs (AMD EPYC)."]}}